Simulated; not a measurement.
{"step": "PH* → H* + P*", "face": "η₂-CuAl(001)", "about": "Part of a network of reactions for the thermal atomic layer deposition of CuAl on itself. The slab was cut from the crystal at rev-vdW-DF2's lattice (a = 12.064, b = 4.085, c = 6.914 Å), and is 11.3 Å thick, with its lowest 70% of atoms held and Al and Cu outermost. That cell is monoclinic, with β = 124.9°. In rev-vdW-DF2 it had the lowest surface energy of 43 endings of 6 low-index faces that aren't polar, each in its smallest cell, at chemical potentials midway between those of the film's equilibria with its two neighbouring solids. In rev-vdW-DF2's tests of this slab with Cl, CO and an adatom, a finer k-mesh than the energies' moved an energy of adsorption by up to 0.02 eV (1.6%), a wider cell (where the site was the same) by 0.01 eV (1.1%), and more held layers by 0.05 eV (3.6%), where the percentages are of those energies' mean size. The film is taken to be this form of the crystal, though it may grow in another, or be amorphous.", "method": "Plane-wave PAW DFT in our DFT code. rev-vdW-DF2 made the structures and vibrations, from starts that learned potentials proposed, and r²SCAN+rVV10, optB88-vdW and RPBE are single points on those structures. optB88-vdW is close kin to rev-vdW-DF2, so their agreement shows little, and RPBE has no dispersion, so it binds large fragments too weakly. A star marks what is adsorbed. Each fragment is alone in its cell on a clean face, where a film that grows is crowded and rough. Energies are electronic, with no zero-point energy unless they say so. The slab is Al60Cu55, with its lowest 80 atoms held, in a cell of 1.23 nm² by 27.5 Å, with a dipole correction. Its k-mesh is 2×2 shifted for structures and 3×3 shifted for energies, which are extrapolated from a Gaussian smearing of 0.2 eV. Each energy had a search for lower electronic states. rev-vdW-DF2's also tested for a magnet, and the other methods have spin only where it found one. Wavenumbers are with the slab held still, so by the reduced mass the stretch of a bond to one of its atoms is too low, by up to about half where that atom is much the lighter. Reactants and products are each at their lowest found, and apart, from runs that aren't among those timed here. Atoms count as bonded within 1.22 times the sum of their covalent radii plus 0.1 Å, and hollows of different stacking aren't told apart.", "search": "The learned potential PET-MAD began 18 scans and 40 guesses with the bonds half made, and refined the lowest, which it also tried at 24 other places. Another learned potential climbed from 32 copies of the lowest tops. DFT tried 4 of the lowest paths, and a lower one may exist. Moves between sites and conformers are taken to be faster than the step. One calculator jumped between all these structures, which is the likely cause of any warning on its trajectory's energy.", "known_errors": ["Against 15 barriers of small molecules on Ru, Rh, Ir and NiAl, derived from measurements (three are those of functionals that match molecular beams, one of them RPBE), the mean absolute error was 0.41 eV (46% of the mean size) in rev-vdW-DF2, 0.50 (55%) in r²SCAN+rVV10, 0.35 (39%) in optB88-vdW and 0.16 (18%) in RPBE. On average rev-vdW-DF2 put the 7 from the gas 0.56 eV (77%) too low, the 5 splittings on the surface 0.29 eV (31%) too low and the 3 recombinations 0.28 eV (22%) too high. In rev-vdW-DF2, 29 differences between them of over 0.2 eV (0.87 on average) were 58% off, and 86% had the right sign. So rev-vdW-DF2 missed our pass mark (0.2 eV and 25%, with differences under 50% off and 85% right in sign). RPBE met it. Trends between faces are barely tested. No measured case had a halogen, a precursor or a large ligand, or was on Mo or a silicide.", "A random 162 steps were searched again on PET-MAD alone, about three times as hard and from another seed. In rev-vdW-DF2 its top was over 0.1 eV lower (about 14% of a typical barrier) in 24, and that much higher in 11. Only 10 of the lower ones were converged saddles that lead to the products, and those were at most 0.5 eV lower.", "As a test of the program alone, VASP made r²SCAN+rVV10 single points on the same structures for 1099 steps of smaller fragments without spin. Its barriers differed from our DFT code's by a mean 0.004 eV (0.6% of their mean size), and by at most 0.03."], "outcome": "The top is a saddle that was converged on DFT's forces, with a negative curvature along its mode. DFT relaxations from its two sides gave the structures before and after it. Those could stop at 0.05 eV/Å, so either may be a shelf and no true minimum.", "top_above_the_reactants_eV": {"rev-vdW-DF2": 0.48, "r²SCAN+rVV10": 0.49, "optB88-vdW": 0.51, "RPBE": 0.59, "range": "0.11 eV, 21% of their mean size (0.03 eV without RPBE)"}, "reaction_energy_eV": {"rev-vdW-DF2": -0.49, "r²SCAN+rVV10": -0.47, "optB88-vdW": -0.53, "RPBE": -0.44, "range": "0.09 eV, 19% of their mean size (0.06 eV without RPBE)", "signs": "agree"}, "rates": {"about": "By transition-state theory, at kT/h over the highest in free energy of the top and the two sides, with no tunnelling, diffusion or count of equivalent paths. Where two fragments meet, a constant is per site, and is to be multiplied by both coverages. The adsorbate's atoms vibrate harmonically on a rigid slab, with imaginary modes and those under 50 cm⁻¹ raised to that, which understates the entropy of what is loosely bound.", "°C": [200, 300, 400], "forward": {"rev-vdW-DF2_zero_point_change_to_the_top_eV": -0.08, "rev-vdW-DF2_prefactor_over_the_top_at_300_°C_per_s": "6.5e+12", "log10_rate_constant_per_s": {"rev-vdW-DF2": [8.5, 9.3, 9.9], "r²SCAN+rVV10": [8.4, 9.2, 9.8], "optB88-vdW": [8.2, 9.0, 9.6], "RPBE": [7.4, 8.4, 9.1], "range": [1.1, 0.9, 0.8], "range_without_RPBE": [0.3, 0.3, 0.3]}}, "backward": {"rev-vdW-DF2_zero_point_change_to_the_top_eV": -0.05, "rev-vdW-DF2_prefactor_over_the_top_at_300_°C_per_s": "8.5e+12", "log10_rate_constant_per_s": {"rev-vdW-DF2": [3.2, 4.9, 6.1], "r²SCAN+rVV10": [3.2, 4.9, 6.2], "optB88-vdW": [2.3, 4.2, 5.6], "RPBE": [2.6, 4.4, 5.7], "range": [0.9, 0.7, 0.6], "range_without_RPBE": [0.9, 0.7, 0.6]}}}, "in_rev-vdW-DF2": {"apart": {"PH*": "P to 3 Al and 1 Cu", "H*": "H to 1 Al", "P*": "P to 3 Al and 2 Cu"}, "along_the_path": {"before": {"eV_against_the_top_on_the_structures_mesh": -0.01, "parting_P1–H2_Å": 1.61, "bonded": "P to 3 Al and 2 Cu; H to 1 Al"}, "top": {"eV_against_the_top_on_the_structures_mesh": 0.0, "parting_P1–H2_Å": 1.82, "bonded": "P to 3 Al and 2 Cu; H to 1 Al"}, "after": {"eV_against_the_top_on_the_structures_mesh": -0.23, "parting_P1–H2_Å": 2.91, "bonded": "P to 3 Al and 2 Cu; H to 1 Al"}}, "at_the_top": {"bonds_to_the_slab_Å": {"P1–Al(s)": [2.42, 2.42, 2.87], "P1–Cu(s)": [2.43, 2.51], "H2–Al(s)": [1.7]}, "own_bonds_Å": {"P1–H2": 1.82}, "bader_charge_e": -1.51, "bader_charges_e": {"P1": -0.98, "H2": -0.52}, "work_function_eV": {"clean": 4.09, "with_it": 4.29}, "d_band_centre_of_the_bonded_atoms_when_clean_eV": -3.68, "largest_move_of_a_slab_atom_Å": 0.23, "wavenumbers_cm-1": "384i 152 231 271 478 1313", "structure_Å": "P1 0.00 0.00 1.21; H2 -0.91 -1.53 1.60; Cu(s) -0.15 -0.25 -1.28; Al(s) -1.50 1.47 0.01; Al(s) 2.01 -0.61 0.01; Cu(s) 1.05 1.77 -0.08; Al(s) -1.35 -2.29 0.14"}}, "run_times": ["a search for a fragment's poses with the learned potential PET-MAD (117 atoms): 182 s on 16 vCPUs (AMD EPYC).", "a search for a step's saddles with the learned potential PET-MAD (117 atoms): 920 s on 16 vCPUs (AMD EPYC).", "rev-vdW-DF2 search for a saddle and its ends in our DFT code, with the learned potential PET-MAD choosing the steps, 2 runs (117 atoms): 596 to 797 s each on 16 vCPUs (AMD EPYC, Intel Xeon).", "rev-vdW-DF2 relaxation of a slab in our DFT code (115 atoms): 109 s on 16 vCPUs (Intel Xeon).", "rev-vdW-DF2 single point on a slab in our DFT code, with a search for lower electronic states, 3 runs (115 to 117 atoms): 61 to 696 s each on 16 vCPUs (AMD EPYC, Intel Xeon).", "r²SCAN+rVV10 single point on a slab in our DFT code, with a search for lower electronic states, 2 runs (115 to 117 atoms): 171 to 679 s each on 16 vCPUs (AMD EPYC, Intel Xeon).", "optB88-vdW single point on a slab in our DFT code, with a search for lower electronic states, 2 runs (115 to 117 atoms): 177 to 266 s each on 16 vCPUs (Intel Xeon).", "RPBE single point on a slab in our DFT code, with a search for lower electronic states, 2 runs (115 to 117 atoms): 43 to 99 s each on 16 vCPUs (AMD EPYC, Intel Xeon).", "searches for saddles and their ends with a learned potential, and not DFT (117 atoms): 17 s on one shared H100.", "rev-vdW-DF2 force constants of an adsorbate by finite differences in our DFT code (117 atoms): 296 s on 16 vCPUs (Intel Xeon)."]}